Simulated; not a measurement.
{"formula": "BaLaAu2", "space_group": "P4/mmm", "property": "optical response and colour of a metal", "method": {"name": "r²SCAN", "program": "dft", "known_error": "In our tests on 21 metals, its reflectance near 633 nm missed the measured one by 4 percentage points in the median, but by 19 to 28 in copper, TiN and AuAl₂, and in an earlier test by 38 in VN."}, "notes": ["The spectrum is that of independent particles, without local fields or spin–orbit coupling. The free electrons' damping isn't calculated, but taken as 0.1 eV. The transitions between bands are smeared by 0.1 eV, and their lifetimes, which would smooth peaks and dips, are left out.", "A reflectance is a flat surface's at normal incidence, and the colour is that of its mirror reflection in daylight. They and ε are means over polarisations. The film is free-standing and has that mean ε, and the sunlight is AM1.5G. The sphere is far smaller than the wavelength, and a value for a range is a mean over photon energy. The dip is the lowest clear local minimum from 390 to 750 nm, and its place is only rough.", "r²SCAN puts the filled d bands of Au too high, so any transitions from them begin too low, in a true metal by some tenths of an eV. r²SCAN misplaces the f levels of La, so the transitions from or to them are unreliable.", "The lowest plasmon is taken as the first energy at which ε₁ rises through zero with an ε₂ under 2, or under 5 if that zero is sharp. The strongest peak of energy loss can lie far higher. Over 8 eV ε₁ often grazes zero, so the plasmon can be many eV wide, and another zero could have counted. Its energy hasn't been tested against measurement."], "values": {"unscreened_plasma_energy_of_free_electrons_eV": 4.54, "least_unscreened_plasma_energy_over_polarisations_eV": 4.22, "polarisation_of_plasmon_and_onset": "across c", "lowest_plasmon_eV": 9.96, "interband_onset_eV": null, "reflectance_percent": {"450 nm": 25, "550 nm": 58, "633 nm": 57, "650 nm": 56}, "permittivity_at_633_nm": {"ε1": -5.4, "ε2": 11}, "dip_in_reflectance": {"wavelength_nm": 420, "reflectance_percent": 21}, "interband_ε2": {"0.5 eV": 52, "0.75 eV": 30, "1 eV": 18, "1.25 eV": 14, "1.5 eV": 11, "2 eV": 10, "3 eV": 3.9, "5 eV": 6.0}, "plasmonic_quality_−ε1/ε2_at_633_nm": 0.49, "colour_CIELAB": {"L*": 79, "a*": -6, "b*": 33, "C*": 34}, "sunlight_absorbed_by_an_opaque_piece_percent": 42, "daylight_through_a_10_nm_film_percent": 51, "width_of_hyperbolic_range_eV": 0.0, "absorption_of_a_small_sphere_in_water_um2_per_um3": {"400 to 700 nm": 33, "700 to 1350 nm": 8.6}, "mean_interband_ε2_from_800_to_2500_nm": 22}, "structure": {"cell": {"a": 3.875, "c": 7.827}, "sites": [["Ba", "1a", 0, 0, 0], ["La", "1b", 0, 0, 0.5], ["Au", "2h", 0.5, 0.5, 0.2936]], "relaxed_in": "r²SCAN", "starting_structure": "a calculated one from the Alexandria database"}, "ground_state": {"method": "r²SCAN", "program": "dft", "energy_above_hull_meV_per_atom": 33, "magnetic_order": "none"}, "notes_on_the_results": {"notes": ["The free electrons' plasma energy is 4.54 eV (4.7 across c and 4.2 along c). The plasmon is given for light polarised across c, where the crystal conducts best. That polarisation's ε₁ first rises through zero at 2.77 eV, but with an ε₂ of 3.9 that is too damped to count as a plasmon. With such a loss a zero counts only if its width is under a fifth of its energy, and this one's width is 1.04 eV. The lowest zero that is sharp, or has little loss, is the plasmon at 9.96 eV.", "Up to 8 eV, the mean ε₂ of the transitions between bands has local peaks of 8.8 at 3.4 eV, 7.7 at 4.4 eV and 6.6 at 6.1 eV. For light polarised across c, the ε₂ of the transitions between bands is already over 1 at 0.3 eV, the lowest energy that is looked at, so no onset is given. A clear window, in which it stays under 1 just above the plasmon, is looked for only where the plasmon lies under 5 eV.", "At 633 nm, depending on the polarisation, it reflects 58% across c and 54% along c, a contrast of 4 points.", "Between 0.5 and 5 eV, a small sphere of it in water absorbs with its most prominent peak at 2.42 eV, where its cross-section for each volume is 55 μm² per μm³ and ε is −3.2 + 4.5i for the polarisation that absorbs most. By 5 eV that cross-section has risen further, to 68. The sphere's plasmon needs ε₁ near −3.5 and a small ε₂.", "From 5.09 eV to 5.60 eV, ε₁ is negative for one polarisation and positive for another, and that is the widest of several such stretches. But to count as hyperbolic it has to be larger in size than ε₂ in both, and no such range is 0.05 eV wide. Within that stretch it comes nearest at 5.28 eV, where ε is −0.40 + 5.7i across c and 0.73 + 5.0i along c.", "The remaining notes are on the crystal's structure and ground state.", "Another structure of this formula, one from OQMD in space group Pmn2_1, lies 10 meV per atom below the crystal."]}, "run_times": {"this_property": ["r²SCAN single point with independent-particle optics (4 atoms, 486 k-points, 82 bands, k·p interpolation between the k-points): 79 s on 4 vCPUs (Intel Xeon)."]}}